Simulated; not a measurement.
{"formula": "CuZnV2O7", "space_group": "C2", "property": "infrared spectrum", "method": {"name": "r²SCAN, from the harmonic vibrations at Γ and the Born charges, with those charges from Berry phases, and with the electronic permittivity in HSE06", "program": "dft", "known_error": "In our tests of r²SCAN on 200 measured infrared and Raman lines of 41 crystals, half of the frequencies were within 1.6% and nine in ten within 7%, soft ones worst, but no intensity was compared with a measurement; none of those tests was on a magnet."}, "notes": ["In our tests HSE06's electronic permittivity was 5% below the measured one in MnO, and 7 to 25% below PBEsol+U's in four oxides.", "By symmetry, the optical modes are 31A + 32B, seen in both Raman and infrared spectra.", "Only a few kinds of bond are examined in naming a mode's motion, so it may also stretch others.", "The lines are at their harmonic, transverse frequencies. Stability away from Γ wasn't calculated. Intensities are areas, averaged over directions and for a mole of the formula as it's written. A relative one has the largest as 100. Brackets give the direction of the field that is absorbed. Only the main shares of the kinetic energy are given.", "The remaining notes are on the crystal's structure and ground state.", "r²SCAN can choose the wrong magnetic order, or give one to a crystal that really has none."], "caution": "Some of these results are doubtful; see the notes after them.", "structure": {"cell": {"a": 7.597, "b": 8.092, "c": 10.089, "beta": 110.5}, "sites": [["Cu", "4c", 0.197, 0, 0.2369], ["Zn", "4c", 0.1636, 0.8539, 0.7289], ["V", "4c", 0.2254, 0.6544, 0.036], ["V", "4c", 0.2387, 0.1866, 0.5435], ["O", "2a", 0, 0.564, 0], ["O", "2b", 0, 0.2428, 0.5], ["O", "4c", 0.1209, 0.8399, 0.3532], ["O", "4c", 0.1133, 0.0309, 0.8508], ["O", "4c", 0.2376, 0.1809, 0.1246], ["O", "4c", 0.2146, 0.6602, 0.6097], ["O", "4c", 0.2239, 0.511, 0.367], ["O", "4c", 0.2717, 0.3368, 0.8885]], "relaxed_in": "r²SCAN", "starting_structure": "a calculated one from the Materials Project"}, "values": {"infrared_active_lines": 63, "strongest_line_cm-1": 675, "its_intensity_km_per_mol": 3005, "total_intensity_km_per_mol": 10977, "highest_polar_longitudinal_frequency_cm-1": 1011, "lines": [{"frequency_cm-1": 69, "symmetry": "A (∥ b)", "relative_intensity": 0, "raman_active": true, "kinetic_energy": "O 72%, V 20%", "motion": "bends V₂O₇ groups"}, {"frequency_cm-1": 79, "symmetry": "A (∥ b)", "relative_intensity": 0, "raman_active": true, "kinetic_energy": "O 73%, V 26%", "motion": "bends V₂O₇ groups"}, {"frequency_cm-1": 81, "symmetry": "B (⊥ b)", "relative_intensity": 0, "raman_active": true, "kinetic_energy": "O 45%, V 38%", "motion": "shifts V₂O₇ groups"}, {"frequency_cm-1": 91, "symmetry": "A (∥ b)", "relative_intensity": 0, "raman_active": true, "kinetic_energy": "Cu 55%, O 32%"}, {"frequency_cm-1": 96, "symmetry": "B (⊥ b)", "relative_intensity": 0, "raman_active": true, "kinetic_energy": "O 54%, Cu 37%"}, {"frequency_cm-1": 97, "symmetry": "A (∥ b)", "relative_intensity": 0, "raman_active": true, "kinetic_energy": "O 64%, Zn 23%", "motion": "bends V₂O₇ groups"}, {"frequency_cm-1": 98, "symmetry": "B (⊥ b)", "relative_intensity": 0, "raman_active": true, "kinetic_energy": "O 75%", "motion": "bends V₂O₇ groups"}, {"frequency_cm-1": 110, "symmetry": "B (⊥ b)", "relative_intensity": 0, "raman_active": true, "kinetic_energy": "O 40%, Zn 26%, V 17%"}, {"frequency_cm-1": 127, "symmetry": "B (⊥ b)", "relative_intensity": 0, "raman_active": true, "kinetic_energy": "Zn 47%, O 24%, Cu 20%"}, {"frequency_cm-1": 131, "symmetry": "A (∥ b)", "relative_intensity": 0, "raman_active": true, "kinetic_energy": "Zn 56%, Cu 29%"}, {"frequency_cm-1": 142, "symmetry": "B (⊥ b)", "relative_intensity": 0, "raman_active": true, "kinetic_energy": "O 50%, V 29%, Zn 17%", "motion": "turns V₂O₇ groups"}, {"frequency_cm-1": 145, "symmetry": "B (⊥ b)", "relative_intensity": 1, "raman_active": true, "kinetic_energy": "Cu 44%, O 43%"}, {"frequency_cm-1": 158, "symmetry": "A (∥ b)", "relative_intensity": 0, "raman_active": true, "kinetic_energy": "Zn 41%, O 29%, Cu 15%"}, {"frequency_cm-1": 164, "symmetry": "B (⊥ b)", "relative_intensity": 1, "raman_active": true, "kinetic_energy": "O 51%, Zn 31%, V 16%"}, {"frequency_cm-1": 167, "symmetry": "A (∥ b)", "relative_intensity": 2, "raman_active": true, "kinetic_energy": "Zn 40%, O 28%, V 16%"}, {"frequency_cm-1": 180, "symmetry": "A (∥ b)", "relative_intensity": 0, "raman_active": true, "kinetic_energy": "O 42%, V 25%, Zn 23%"}, {"frequency_cm-1": 203, "symmetry": "A (∥ b)", "relative_intensity": 0, "raman_active": true, "kinetic_energy": "O 40%, Cu 39%"}, {"frequency_cm-1": 208, "symmetry": "B (⊥ b)", "relative_intensity": 2, "raman_active": true, "kinetic_energy": "Zn 48%, O 30%, V 18%"}, {"frequency_cm-1": 208, "symmetry": "A (∥ b)", "relative_intensity": 2, "raman_active": true, "kinetic_energy": "O 55%, Cu 18%"}, {"frequency_cm-1": 221, "symmetry": "B (⊥ b)", "relative_intensity": 0, "raman_active": true, "kinetic_energy": "O 73%"}, {"frequency_cm-1": 230, "symmetry": "A (∥ b)", "relative_intensity": 0, "raman_active": true, "kinetic_energy": "O 76%, V 15%", "motion": "bends V₂O₇ groups"}, {"frequency_cm-1": 246, "symmetry": "B (⊥ b)", "relative_intensity": 1, "raman_active": true, "kinetic_energy": "O 42%, Cu 24%, V 18%"}, {"frequency_cm-1": 249, "symmetry": "A (∥ b)", "relative_intensity": 0, "raman_active": true, "kinetic_energy": "O 75%", "motion": "bends V₂O₇ groups"}, {"frequency_cm-1": 258, "symmetry": "B (⊥ b)", "relative_intensity": 1, "raman_active": true, "kinetic_energy": "O 45%, V 26%, Zn 15%"}, {"frequency_cm-1": 262, "symmetry": "A (∥ b)", "relative_intensity": 0, "raman_active": true, "kinetic_energy": "O 66%, V 17%", "motion": "bends V₂O₇ groups"}, {"frequency_cm-1": 273, "symmetry": "A (∥ b)", "relative_intensity": 0, "raman_active": true, "kinetic_energy": "O 59%, V 27%", "motion": "bends V₂O₇ groups"}, {"frequency_cm-1": 274, "symmetry": "B (⊥ b)", "relative_intensity": 0, "raman_active": true, "kinetic_energy": "O 68%, V 18%"}, {"frequency_cm-1": 284, "symmetry": "B (⊥ b)", "relative_intensity": 5, "raman_active": true, "kinetic_energy": "O 78%", "motion": "bends V₂O₇ groups"}, {"frequency_cm-1": 305, "symmetry": "B (⊥ b)", "relative_intensity": 0, "raman_active": true, "kinetic_energy": "O 92%", "motion": "bends V₂O₇ groups"}, {"frequency_cm-1": 309, "symmetry": "B (⊥ b)", "relative_intensity": 1, "raman_active": true, "kinetic_energy": "O 89%", "motion": "bends V₂O₇ groups"}, {"frequency_cm-1": 320, "symmetry": "A (∥ b)", "relative_intensity": 0, "raman_active": true, "kinetic_energy": "O 46%, V 25%, Cu 22%"}, {"frequency_cm-1": 322, "symmetry": "B (⊥ b)", "relative_intensity": 2, "raman_active": true, "kinetic_energy": "O 68%, V 26%", "motion": "bends V₂O₇ groups"}, {"frequency_cm-1": 338, "symmetry": "A (∥ b)", "relative_intensity": 1, "raman_active": true, "kinetic_energy": "O 69%, V 19%", "motion": "bends V₂O₇ groups"}, {"frequency_cm-1": 352, "symmetry": "B (⊥ b)", "relative_intensity": 4, "raman_active": true, "kinetic_energy": "O 66%, V 24%", "motion": "bends V₂O₇ groups"}, {"frequency_cm-1": 356, "symmetry": "B (⊥ b)", "relative_intensity": 0, "raman_active": true, "kinetic_energy": "O 54%, Cu 23%, V 20%"}, {"frequency_cm-1": 357, "symmetry": "A (∥ b)", "relative_intensity": 0, "raman_active": true, "kinetic_energy": "O 83%", "motion": "bends V₂O₇ groups"}, {"frequency_cm-1": 364, "symmetry": "B (⊥ b)", "relative_intensity": 0, "raman_active": true, "kinetic_energy": "O 69%, V 30%", "motion": "bends V₂O₇ groups"}, {"frequency_cm-1": 370, "symmetry": "A (∥ b)", "relative_intensity": 0, "raman_active": true, "kinetic_energy": "O 93%", "motion": "bends V₂O₇ groups"}, {"frequency_cm-1": 377, "symmetry": "A (∥ b)", "relative_intensity": 0, "raman_active": true, "kinetic_energy": "O 76%", "motion": "bends V₂O₇ groups"}, {"frequency_cm-1": 381, "symmetry": "A (∥ b)", "relative_intensity": 3, "raman_active": true, "kinetic_energy": "O 73%", "motion": "bends V₂O₇ groups"}, {"frequency_cm-1": 385, "symmetry": "B (⊥ b)", "relative_intensity": 0, "raman_active": true, "kinetic_energy": "O 82%", "motion": "bends V₂O₇ groups"}, {"frequency_cm-1": 397, "symmetry": "A (∥ b)", "relative_intensity": 0, "raman_active": true, "kinetic_energy": "O 72%, V 19%", "motion": "bends V₂O₇ groups"}, {"frequency_cm-1": 414, "symmetry": "B (⊥ b)", "relative_intensity": 2, "raman_active": true, "kinetic_energy": "O 90%", "motion": "bends V₂O₇ groups"}, {"frequency_cm-1": 437, "symmetry": "B (⊥ b)", "relative_intensity": 1, "raman_active": true, "kinetic_energy": "O 91%", "motion": "bends V₂O₇ groups"}, {"frequency_cm-1": 461, "symmetry": "A (∥ b)", "relative_intensity": 0, "raman_active": true, "kinetic_energy": "O 83%", "motion": "bends V₂O₇ groups"}, {"frequency_cm-1": 481, "symmetry": "B (⊥ b)", "relative_intensity": 0, "raman_active": true, "kinetic_energy": "O 90%", "motion": "bends V₂O₇ groups"}, {"frequency_cm-1": 496, "symmetry": "A (∥ b)", "relative_intensity": 5, "raman_active": true, "kinetic_energy": "O 89%", "motion": "bends V₂O₇ groups"}, {"frequency_cm-1": 527, "symmetry": "A (∥ b)", "relative_intensity": 0, "raman_active": true, "kinetic_energy": "V 51%, O 47%", "motion": "stretches V–O symmetrically"}, {"frequency_cm-1": 577, "symmetry": "A (∥ b)", "relative_intensity": 0, "raman_active": true, "kinetic_energy": "O 56%, V 43%", "motion": "stretches V–O symmetrically"}, {"frequency_cm-1": 675, "symmetry": "B (⊥ b)", "relative_intensity": 100, "raman_active": true, "kinetic_energy": "O 75%, V 25%", "motion": "stretches V–O"}, {"frequency_cm-1": 719, "symmetry": "B (⊥ b)", "relative_intensity": 18, "raman_active": true, "kinetic_energy": "O 78%, V 22%", "motion": "stretches V–O"}, {"frequency_cm-1": 731, "symmetry": "A (∥ b)", "relative_intensity": 9, "raman_active": true, "kinetic_energy": "O 65%, V 35%", "motion": "stretches V–O antisymmetrically"}, {"frequency_cm-1": 763, "symmetry": "B (⊥ b)", "relative_intensity": 91, "raman_active": true, "kinetic_energy": "O 67%, V 33%", "motion": "stretches V–O antisymmetrically"}, {"frequency_cm-1": 788, "symmetry": "A (∥ b)", "relative_intensity": 21, "raman_active": true, "kinetic_energy": "O 74%, V 26%", "motion": "stretches V–O antisymmetrically"}, {"frequency_cm-1": 837, "symmetry": "B (⊥ b)", "relative_intensity": 3, "raman_active": true, "kinetic_energy": "O 82%, V 18%", "motion": "stretches V–O antisymmetrically"}, {"frequency_cm-1": 839, "symmetry": "A (∥ b)", "relative_intensity": 10, "raman_active": true, "kinetic_energy": "O 75%, V 25%", "motion": "stretches V–O"}, {"frequency_cm-1": 857, "symmetry": "A (∥ b)", "relative_intensity": 14, "raman_active": true, "kinetic_energy": "O 72%, V 28%", "motion": "stretches V–O antisymmetrically"}, {"frequency_cm-1": 869, "symmetry": "B (⊥ b)", "relative_intensity": 6, "raman_active": true, "kinetic_energy": "O 77%, V 23%", "motion": "stretches V–O antisymmetrically"}, {"frequency_cm-1": 907, "symmetry": "B (⊥ b)", "relative_intensity": 0, "raman_active": true, "kinetic_energy": "O 85%", "motion": "stretches V–O antisymmetrically"}, {"frequency_cm-1": 924, "symmetry": "A (∥ b)", "relative_intensity": 15, "raman_active": true, "kinetic_energy": "O 84%, V 16%", "motion": "stretches V–O"}, {"frequency_cm-1": 938, "symmetry": "A (∥ b)", "relative_intensity": 17, "raman_active": true, "kinetic_energy": "O 85%", "motion": "stretches V–O"}, {"frequency_cm-1": 947, "symmetry": "B (⊥ b)", "relative_intensity": 14, "raman_active": true, "kinetic_energy": "O 84%, V 16%", "motion": "stretches V–O"}, {"frequency_cm-1": 974, "symmetry": "B (⊥ b)", "relative_intensity": 0, "raman_active": true, "kinetic_energy": "O 78%, V 21%", "motion": "stretches V–O"}]}, "ground_state": {"method": "r²SCAN", "program": "dft", "energy_above_hull_meV_per_atom": 3, "magnetic_order": "ferromagnetic"}, "notes_on_the_results": {"notes": ["The second strongest line, at 763 cm⁻¹, is 91% as strong as the strongest, so a small error could make them change places.", "The Born charges, as means over directions and each element's atoms, are 2.29 for Cu, 2.62 for Zn, 4.36 for V and −1.95 for O. A line's dipole needn't follow from the mean Born charges, since their principal values run from 1.65 to 2.72 for Cu and from −5.78 to −0.42 for O.", "The remaining notes are on the crystal's structure and ground state.", "Without a U, the gap in r²SCAN of a compound with moments on an open d shell can be several times too narrow."]}, "run_times": {"this_property": ["r²SCAN finite-difference Γ-point phonons with their ground state (22 atoms, 75 k-points, spin-polarised): 29 min on 16 vCPUs (Intel Xeon).", "r²SCAN single point with Berry-phase polarisation, 69 runs (22 atoms, 196 k-points, spin-polarised): 39 s to 2.8 min each on 16 vCPUs, summing to 1.9 h.", "HSE06 single point (22 atoms, 32 k-points, spin-polarised): 2.6 min on 16 vCPUs (Intel Xeon).", "HSE06 DFPT permittivity and Born charges with their ground state (22 atoms, 32 k-points, further k-points of its own for the field's response, spin-polarised): 9.8 min on 32 vCPUs (Intel Xeon).", "Together these used 44 vCPU-hours."]}}